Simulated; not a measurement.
{"formula": "Zn3WN4", "space_group": "Pmn2_1", "property": "Seebeck coefficient against doping and temperature", "of": {"carriers": "holes"}, "method": {"name": "Boltzmann equation at a constant relaxation time, on r²SCAN's bands with spin–orbit coupling", "program": "The DFT code and BoltzTraP2 26.3.1"}, "notes": ["BoltzTraP2 interpolated the bands from 193 k-points that symmetry leaves distinct, and misses further points near the edges by about 1 meV.", "Each mass is that of one parabolic band with as many holes and the same conductivity or Seebeck coefficient.", "The values without an axis are for grains of all orientations side by side.", "While one sign of carrier conducts, the coefficient depends on how the relaxation time changes with energy, and not on its length. The second set of values has scattering in proportion to the density of states, which in doped crystals missed measurements by more, nearly always falling short, and sometimes had the wrong sign.", "Doping only moves the Fermi level in the static crystal's bands, which is crude at 10²¹ per cm³. Phonon drag and polarons are left out, and whether the crystal can be so doped or so heated isn't calculated.", "The remaining notes are on the crystal's structure and ground state.", "The gap in r²SCAN is typically 20 to 30% too narrow, by our tests."], "caution": "Some of these results are doubtful; see the notes after them.", "values": {"net_doping_per_cm3": [1e+18, 1e+19, 1e+20, 1e+21], "seebeck_coefficient_microvolt_per_K": {"300 K": [543, 346, 167, 80], "600 K": [668, 470, 281, 134], "900 K": [748, 551, 356, 182]}, "seebeck_coefficient_with_scattering_by_density_of_states_microvolt_per_K": {"300 K": [479, 283, 107, -3], "600 K": [576, 378, 187, 31], "900 K": [646, 448, 253, 77]}, "seebeck_coefficient_by_axis_microvolt_per_K": {"a": {"300 K": [530, 334, 156, 112], "600 K": [680, 483, 297, 162], "900 K": [768, 570, 376, 200]}, "b": {"300 K": [549, 353, 172, 59], "600 K": [658, 460, 268, 106], "900 K": [725, 527, 331, 152]}, "c": {"300 K": [546, 350, 169, 76], "600 K": [670, 473, 283, 139], "900 K": [757, 559, 365, 194]}}, "conductivity_over_relaxation_time_1e18_per_ohm_m_s": {"300 K": [0.018, 0.18, 1.7, 13], "600 K": [0.014, 0.14, 1.4, 11], "900 K": [0.01, 0.1, 0.99, 8.2]}, "conductivity_over_relaxation_time_by_axis_1e18_per_ohm_m_s": {"a": {"300 K": [0.016, 0.16, 1.4, 11], "600 K": [0.012, 0.12, 1.2, 10], "900 K": [0.0095, 0.095, 0.93, 8.3]}, "b": {"300 K": [0.022, 0.22, 2.1, 16], "600 K": [0.017, 0.17, 1.7, 12], "900 K": [0.011, 0.11, 1.1, 8.5]}, "c": {"300 K": [0.016, 0.16, 1.6, 12], "600 K": [0.013, 0.13, 1.3, 10], "900 K": [0.0097, 0.097, 0.95, 8.0]}}, "fermi_level_below_the_valence_band_top_eV": {"300 K": [-0.1, -0.04, 0.04, 0.18], "600 K": [-0.26, -0.15, -0.02, 0.14], "900 K": [-0.47, -0.3, -0.11, 0.09]}, "conductivity_mass_in_electron_masses": {"300 K": [1.6, 1.6, 1.7, 2.1], "600 K": [2.0, 2.0, 2.1, 2.6], "900 K": [2.8, 2.8, 2.8, 3.4]}, "seebeck_mass_in_electron_masses": {"300 K": [1.5, 1.5, 1.5, 2.8], "600 K": [1.9, 1.9, 2.0, 2.6], "900 K": [2.4, 2.4, 2.5, 2.7]}, "highest_power_factor_over_relaxation_time_1e10_W_per_m_K2_s": {"300 K": 8.3, "600 K": 19, "900 K": 27}, "doping_at_that_power_factor_per_cm3": {"300 K": 1e+21, "600 K": 1e+21, "900 K": 1e+21}, "seebeck_coefficient_at_that_power_factor_microvolt_per_K": {"300 K": 80, "600 K": 134, "900 K": 182}, "with_a_coefficient_of_at_least_100_microvolt_per_K": {"highest_power_factor_over_relaxation_time_1e10_W_per_m_K2_s": {"300 K": 5.6}, "doping_at_that_power_factor_per_cm3": {"300 K": 4e+20}, "seebeck_coefficient_at_that_power_factor_microvolt_per_K": {"300 K": 100}}, "gap_of_these_bands_eV": 2.99}, "structure": {"cell": {"a": 6.514, "b": 5.634, "c": 5.309}, "sites": [["Zn", "2a", 0, 0.1676, 0], ["Zn", "4b", 0.2487, 0.3324, 0.4993], ["W", "2a", 0, 0.83, 0.5], ["N", "2a", 0, 0.1433, 0.6163], ["N", "2a", 0, 0.8292, 0.1498], ["N", "4b", 0.2366, 0.6735, 0.6159]], "relaxed_in": "r²SCAN", "starting_structure": "a calculated one from the Materials Project"}, "ground_state": {"method": "r²SCAN", "program": "dft", "energy_above_hull_meV_per_atom": 0, "magnetic_order": "none"}, "notes_on_the_results": {"notes": ["The bands have a gap of 2.99 eV, against a gap of 2.99 eV without spin–orbit coupling.", "Within 0.3 eV of their top, the valence bands have maxima at the zone-boundary point k = (0, 0.5, 0) (one valley), at a point near k = (0, 0, 0.29) (2 valleys, 0.17 eV lower), at a point near k = (0.5, 0.18, 0.32) (4 valleys, with one spin, 0.24 eV lower) and at a point near k = (0.5, 0.18, 0.28) (4 valleys, with one spin, 0.27 eV lower). Here k is in the reciprocal axes of the conventional cell. Valleys with a barrier of under 15 meV between them count as one. Where the coupling parts the spins, a valley that is named for a point may lie beside it.", "The highest power factor is sought among the dopings of 10¹⁷ to 10²¹ per cm³ that give the coefficient the carriers' own sign, and leave the Fermi level within 0.5 eV of the gap. At 300, 600 and 900 K it is still rising at one of those limits. At 300 K its coefficient is under 100 μV/K in size, so the carriers' own conduction of heat would leave a poor thermoelectric."], "on_the_method": {"known_error": "In our only tests with gaps over 1 eV in r²SCAN, on three oxides and TiCoSb, whose gaps reach 2.2 eV, it fell short of all 14 measured coefficients, typically by a third."}}, "run_times": {"this_property": ["r²SCAN+SOC single point with band energies, 3 runs (16 atoms, 48 k-points): from 21 s (bands at 14 k-points) to 80 s (bands at 174 k-points) on 16 vCPUs (AMD EPYC), summing to 2.2 min.", "BoltzTraP2, band interpolation and Boltzmann transport (16 atoms, 28 bands, 193 irreducible k-points): 6 s on 4 vCPUs (AMD EPYC).", "BoltzTraP2, band interpolation and search for valleys (16 atoms, 28 bands, 193 irreducible k-points): 2 s on 4 vCPUs (AMD EPYC).", "Together these used 36 vCPU-minutes."]}}